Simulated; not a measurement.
{"pair": "O–Sn", "atomic_numbers": [8, 50], "series": ["Short-range repulsion between O and another atom", "Short-range repulsion between Sn and another atom"], "about": "The energy of two neutral atoms as they're pushed together, over that of the separate atoms in the same method. It sets how an ion scatters and slows in plasma etching, sputtering and implantation. Each value is that of the lowest electronic state found with the nuclei at rest. A real collision can be too fast to stay in that state, and can eject electrons, and in a solid the neighbours change the last few eV.", "method": "All-electron calculations in PySCF, spin-unrestricted, with scalar relativity (spin-free X2C), Gaussian nuclei, density fitting and no spin–orbit coupling. The basis is Dyall's uncontracted all-electron triple-zeta one, to which we added even-tempered diffuse functions, and d and f functions in its gaps. It has no counterpoise correction. Of the functionals, r²SCAN is the main one, and only ωB97M-V has a term for dispersion.", "search": "At each distance r²SCAN searched the spins and the numbers of filled σ, π, δ and φ orbitals, in the like double-zeta basis, with real orbitals and the symmetry C2v. It moved one electron at a time, tried the neighbouring distances' configurations and orbitals, and tried opposite spins on the two atoms. The other methods ranked up to twelve of its configurations within 2 eV of its lowest, in that basis. Its own lowest few and each of theirs were then run in the triple-zeta basis, where each method gives its lowest. They all start from r²SCAN's orbitals, so they can miss a state that it puts higher or lacks, as where Hartree–Fock would part the two spins further, or slide into another of the same symmetry. No solution's stability was tested, so one may be a saddle point, and too high. For each free atom, up to eight within 2 eV were run in every method. A d-block atom was also run from every high-spin filling of its s and d orbitals, and of their hybrids. Under about 100 eV, Hartree–Fock then made a like search of its own for the pair, and gives the lower of its two results. MP2 and CCSD(T) weren't run on that search's states.", "correlated_methods": "CCSD(T) is unrestricted MP2 in the triple-zeta basis, plus the difference between CCSD(T) and MP2 in the double-zeta one, without its highest empty orbitals. For the pair it's the lowest over the configurations that are lowest in r²SCAN, ωB97M-V or MP2. A run with an amplitude over 0.6 has broken down, and isn't counted, for the pair or for an atom. CCSD(T) also needs the same Hartree–Fock determinant in both bases. So under 100 eV it isn't given where a jump in the difference between their MP2 correlation energies suggests otherwise, as at about 0.2% of points. MP2 and CCSD(T) correlate the outer 28 of the 58 electrons, and are given only at distances where a gap still lies between those and the rest. In MP2 tests of four heavy pairs that freeze shallow shells, that raised the repulsion by up to 4% at 20 to 110 eV, and by up to 16% at a few eV.", "formulas": "ZBL, Kr–C and Molière aren't calculations of this pair. They're the general screened Coulomb formulas that simulators of sputtering and implantation use, with the last two on Firsov's screening length, as in SDTrimSP's manual (Mutzke et al., report IPP 2019-02).", "numerical_checks": "A sample of 89 pairs was searched again, about twice as widely. Atoms with open d shells are the hardest to search, and there is one such atom in 39 of those pairs, and two in 14. Of the sample's 1845 distances, the second search was over 0.05 eV lower at 5 (at worst by 0.08 eV, for Mg–La at 2.2 Å, or 4% of its energy of 2.11 eV), and the first at 4 (at worst by 0.12 eV, for Br–Zr at 2 Å, or 7.1% of its energy of -1.67 eV). At 24 test geometries of 12 pairs, a much finer grid, exact integrals on the same density, and dropping fewer nearly dependent functions each moved r²SCAN's repulsion by at most 0.004 eV, and at most 0.7%.", "lab_check": "This sort of pair hasn't been checked against measurements, which we have only for pairs of noble gases. Pairs of noble gases missed our check against 26 curves of 14 pairs, which were fitted to the scattering of fast beams between 1954 and 1974, and mostly come from one review (Leonas, Sov. Phys. Usp. 15, 266 (1973)). At the middles of those curves, from 0.4 to 78 eV, r²SCAN's closest approach is off by a mean 5.4% (the mark was 5%, the signed mean is +3.7% and the worst 13%), CCSD(T)'s by 5.4% and the ZBL formula's by 9.7%. In its changes between pairs, of a mean 0.61 Å, r²SCAN is off by 21% (the mark was a third), with the right sign in 219 of the 222 over 0.1 Å.", "free_atoms_in_r²SCAN": {"O": {"spin": 2, "highest_filled_level_eV": -7.9}, "Sn": {"spin": 2, "highest_filled_level_eV": -4.41}}, "energies_eV": [{"distance_Å": 0.2, "r²SCAN": 7493.3, "LDA": 7479.8, "PBE0": 7491.9, "ωB97M-V": 7494.7, "Hartree–Fock": 7506.2, "MP2": 7499.7, "CCSD(T)": 7500.5, "ZBL": 7451.1, "Kr–C": 7300.1, "Molière": 7077.9}, {"distance_Å": 0.25, "r²SCAN": 4627.0, "LDA": 4615.9, "PBE0": 4625.9, "ωB97M-V": 4628.1, "Hartree–Fock": 4636.8, "MP2": 4630.7, "CCSD(T)": 4631.6, "ZBL": 4628.5, "Kr–C": 4567.9, "Molière": 4516.6}, {"distance_Å": 0.3, "r²SCAN": 3032.0, "LDA": 3022.1, "PBE0": 3031.2, "ωB97M-V": 3033.1, "Hartree–Fock": 3040.6, "MP2": 3034.6, "CCSD(T)": 3035.5, "ZBL": 3040.8, "Kr–C": 3024.1, "Molière": 3077.1}, {"distance_Å": 0.35, "r²SCAN": 2099.6, "LDA": 2090.6, "PBE0": 2099.1, "ωB97M-V": 2100.9, "Hartree–Fock": 2107.8, "MP2": 2102.1, "CCSD(T)": 2102.8, "ZBL": 2082.2, "Kr–C": 2083.5, "Molière": 2194.7}, {"distance_Å": 0.4, "r²SCAN": 1514.3, "LDA": 1506.2, "PBE0": 1513.8, "ωB97M-V": 1515.5, "Hartree–Fock": 1521.6, "MP2": 1516.8, "CCSD(T)": 1517.3, "ZBL": 1472.8, "Kr–C": 1479.4, "Molière": 1617.6}, {"distance_Å": 0.45, "r²SCAN": 1110.3, "LDA": 1103.2, "PBE0": 1109.8, "ωB97M-V": 1111.5, "Hartree–Fock": 1116.4, "MP2": 1112.7, "CCSD(T)": 1113.0, "ZBL": 1069.3, "Kr–C": 1076.0, "Molière": 1221.2}, {"distance_Å": 0.5, "r²SCAN": 818.4, "LDA": 812.0, "PBE0": 817.8, "ωB97M-V": 819.3, "Hartree–Fock": 823.4, "MP2": 820.0, "CCSD(T)": 820.3, "ZBL": 793.3, "Kr–C": 798.3, "Molière": 938.7}, {"distance_Å": 0.6, "r²SCAN": 456.8, "LDA": 451.7, "PBE0": 456.5, "ωB97M-V": 457.7, "Hartree–Fock": 462.1, "MP2": 458.0, "CCSD(T)": 458.5, "ZBL": 459.4, "Kr–C": 461.0, "Molière": 576.0}, {"distance_Å": 0.7, "r²SCAN": 267.2, "LDA": 263.1, "PBE0": 267.0, "ωB97M-V": 267.9, "Hartree–Fock": 272.0, "MP2": 268.0, "CCSD(T)": 268.6, "ZBL": 280.2, "Kr–C": 280.0, "Molière": 365.8}, {"distance_Å": 0.8, "r²SCAN": 162.7, "LDA": 159.3, "PBE0": 162.5, "ωB97M-V": 163.3, "Hartree–Fock": 166.7, "MP2": 163.2, "CCSD(T)": 163.8, "ZBL": 177.6, "Kr–C": 176.8, "Molière": 237.8}, {"distance_Å": 0.9, "r²SCAN": 101.9, "LDA": 99.0, "PBE0": 101.8, "ωB97M-V": 102.5, "Hartree–Fock": 105.6, "MP2": 102.3, "CCSD(T)": 102.8, "ZBL": 116.0, "Kr–C": 115.0, "Molière": 157.2}, {"distance_Å": 1.0, "r²SCAN": 64.17, "LDA": 61.32, "PBE0": 64.08, "ωB97M-V": 64.59, "Hartree–Fock": 68.24, "MP2": 64.04, "CCSD(T)": 64.81, "ZBL": 77.58, "Kr–C": 76.51, "Molière": 105.3}, {"distance_Å": 1.1, "r²SCAN": 37.97, "LDA": 35.08, "PBE0": 37.79, "ωB97M-V": 37.99, "Hartree–Fock": 42.13, "MP2": 37.21, "CCSD(T)": 38.08, "ZBL": 52.94, "Kr–C": 51.84, "Molière": 71.25}, {"distance_Å": 1.2, "r²SCAN": 20.29, "LDA": 17.79, "PBE0": 20.22, "ωB97M-V": 20.29, "Hartree–Fock": 24.11, "MP2": 19.59, "CCSD(T)": 20.34, "ZBL": 36.76, "Kr–C": 35.63, "Molière": 48.61}, {"distance_Å": 1.3, "r²SCAN": 9.03, "LDA": 6.846, "PBE0": 9.057, "ωB97M-V": 9.037, "Hartree–Fock": 12.64, "MP2": 8.414, "CCSD(T)": 9.065, "ZBL": 25.93, "Kr–C": 24.76, "Molière": 33.4}, {"distance_Å": 1.4, "r²SCAN": 2.114, "LDA": 0.15, "PBE0": 2.215, "ωB97M-V": 2.139, "Hartree–Fock": 5.634, "MP2": 1.561, "CCSD(T)": 2.151, "ZBL": 18.55, "Kr–C": 17.36, "Molière": 23.09}, {"distance_Å": 1.5, "r²SCAN": -1.961, "LDA": -3.775, "PBE0": -1.799, "ωB97M-V": -1.907, "Hartree–Fock": 1.57, "MP2": -2.477, "CCSD(T)": -1.919, "ZBL": 13.44, "Kr–C": 12.26, "Molière": 16.04}, {"distance_Å": 1.6, "r²SCAN": -4.209, "LDA": -5.926, "PBE0": -3.995, "ωB97M-V": -4.118, "Hartree–Fock": -0.596, "MP2": -4.717, "CCSD(T)": -4.167, "ZBL": 9.864, "Kr–C": 8.712, "Molière": 11.19}], "closest_approach": {"about": "The turning point of a head-on collision with that energy in the centre-of-mass frame, by interpolating each method's energies.", "values": [{"energy_eV": 1, "distance_Å": {"r²SCAN": 1.422, "LDA": 1.384, "PBE0": 1.425, "ωB97M-V": 1.423, "Hartree–Fock": 1.519, "MP2": 1.411, "CCSD(T)": 1.423, "ZBL": 2.462, "Kr–C": 2.262, "Molière": 2.296}, "formulas'_errors_in_%_of_r²SCAN's_distance": {"ZBL": 73.1, "Kr–C": 59.0, "Molière": 61.4}, "of_the_methods_but_Hartree–Fock": {"spread_in_%_of_r²SCAN's_distance": 2.9, "against_ZBL": "all stop the atoms closer together"}}, {"energy_eV": 3, "distance_Å": {"r²SCAN": 1.384, "LDA": 1.351, "PBE0": 1.385, "ωB97M-V": 1.384, "Hartree–Fock": 1.459, "MP2": 1.374, "CCSD(T)": 1.384, "ZBL": 2.021, "Kr–C": 1.921, "Molière": 1.975}, "formulas'_errors_in_%_of_r²SCAN's_distance": {"ZBL": 46.0, "Kr–C": 38.8, "Molière": 42.7}, "of_the_methods_but_Hartree–Fock": {"spread_in_%_of_r²SCAN's_distance": 2.5, "against_ZBL": "all stop the atoms closer together"}}, {"energy_eV": 10, "distance_Å": {"r²SCAN": 1.289, "LDA": 1.266, "PBE0": 1.289, "ωB97M-V": 1.289, "Hartree–Fock": 1.332, "MP2": 1.282, "CCSD(T)": 1.29, "ZBL": 1.595, "Kr–C": 1.559, "Molière": 1.632}, "formulas'_errors_in_%_of_r²SCAN's_distance": {"ZBL": 23.8, "Kr–C": 21.0, "Molière": 26.6}, "of_the_methods_but_Hartree–Fock": {"spread_in_%_of_r²SCAN's_distance": 1.8, "against_ZBL": "all stop the atoms closer together"}}, {"energy_eV": 30, "distance_Å": {"r²SCAN": 1.14, "LDA": 1.125, "PBE0": 1.139, "ωB97M-V": 1.14, "Hartree–Fock": 1.162, "MP2": 1.136, "CCSD(T)": 1.14, "ZBL": 1.258, "Kr–C": 1.247, "Molière": 1.329}, "formulas'_errors_in_%_of_r²SCAN's_distance": {"ZBL": 10.3, "Kr–C": 9.4, "Molière": 16.6}, "of_the_methods_but_Hartree–Fock": {"spread_in_%_of_r²SCAN's_distance": 1.3, "against_ZBL": "all stop the atoms closer together"}}, {"energy_eV": 100, "distance_Å": {"r²SCAN": 0.904, "LDA": 0.898, "PBE0": 0.904, "ωB97M-V": 0.905, "Hartree–Fock": 0.912, "MP2": 0.905, "CCSD(T)": 0.906, "ZBL": 0.936, "Kr–C": 0.934, "Molière": 1.013}, "formulas'_errors_in_%_of_r²SCAN's_distance": {"ZBL": 3.5, "Kr–C": 3.3, "Molière": 12.0}, "of_the_methods_but_Hartree–Fock": {"spread_in_%_of_r²SCAN's_distance": 0.9, "against_ZBL": "all stop the atoms closer together"}}, {"energy_eV": 300, "distance_Å": {"r²SCAN": 0.678, "LDA": 0.675, "PBE0": 0.678, "ωB97M-V": 0.678, "Hartree–Fock": 0.681, "MP2": 0.678, "CCSD(T)": 0.679, "ZBL": 0.686, "Kr–C": 0.686, "Molière": 0.745}, "formulas'_errors_in_%_of_r²SCAN's_distance": {"ZBL": 1.2, "Kr–C": 1.2, "Molière": 10.0}, "of_the_methods_but_Hartree–Fock": {"spread_in_%_of_r²SCAN's_distance": 0.5, "against_ZBL": "all stop the atoms closer together"}}, {"energy_eV": 1000, "distance_Å": {"r²SCAN": 0.4671, "LDA": 0.466, "PBE0": 0.467, "ωB97M-V": 0.4672, "Hartree–Fock": 0.468, "MP2": 0.4674, "CCSD(T)": 0.4675, "ZBL": 0.4609, "Kr–C": 0.462, "Molière": 0.4877}, "formulas'_errors_in_%_of_r²SCAN's_distance": {"ZBL": -1.3, "Kr–C": -1.1, "Molière": 4.4}, "of_the_methods_but_Hartree–Fock": {"spread_in_%_of_r²SCAN's_distance": 0.3, "against_ZBL": "all stop the atoms farther apart"}}, {"energy_eV": 3000, "distance_Å": {"r²SCAN": 0.3014, "LDA": 0.3009, "PBE0": 0.3013, "ωB97M-V": 0.3014, "Hartree–Fock": 0.3017, "MP2": 0.3015, "CCSD(T)": 0.3015, "ZBL": 0.3017, "Kr–C": 0.301, "Molière": 0.3036}, "formulas'_errors_in_%_of_r²SCAN's_distance": {"ZBL": 0.1, "Kr–C": -0.1, "Molière": 0.7}, "of_the_methods_but_Hartree–Fock": {"spread_in_%_of_r²SCAN's_distance": 0.2, "against_ZBL": "all stop the atoms closer together"}}]}, "momentum_transfer_cross_section": {"about": "The classical scattering integral of 1 − cos θ over the impact area, at that energy in the centre-of-mass frame, by our own quadrature. A calculated curve counts only where it's positive, so the pair's attraction is left out. The nuclear stopping is the energy that the moving atom loses to one at rest, integrated over the impact area, and so is that area times half its loss in a head-on collision. It's for the elements' mean masses, and leaves out electronic stopping.", "values": [{"energy_eV": 100, "area_Å²": {"r²SCAN": 3.07, "LDA": 3.02, "PBE0": 3.07, "ωB97M-V": 3.08, "Hartree–Fock": 3.14, "MP2": 3.07, "CCSD(T)": 3.08, "ZBL": 3.32, "Kr–C": 3.3, "Molière": 3.84}, "formulas'_errors_in_%_of_r²SCAN's_area": {"ZBL": 8.0, "Kr–C": 7.4, "Molière": 25.0}, "nuclear_stopping": {"O on Sn": {"energy_in_the_laboratory_eV": 113, "eV_Å²": {"r²SCAN": 73.0, "ZBL": 78.8}}, "Sn on O": {"energy_in_the_laboratory_eV": 842, "eV_Å²": {"r²SCAN": 541.0, "ZBL": 585.0}}}}, {"energy_eV": 300, "area_Å²": {"r²SCAN": 1.8, "LDA": 1.78, "PBE0": 1.8, "ωB97M-V": 1.8, "Hartree–Fock": 1.82, "MP2": 1.8, "CCSD(T)": 1.8, "ZBL": 1.85, "Kr–C": 1.84, "Molière": 2.19}, "formulas'_errors_in_%_of_r²SCAN's_area": {"ZBL": 2.6, "Kr–C": 2.6, "Molière": 21.7}, "nuclear_stopping": {"O on Sn": {"energy_in_the_laboratory_eV": 340, "eV_Å²": {"r²SCAN": 128.0, "ZBL": 131.0}}, "Sn on O": {"energy_in_the_laboratory_eV": 2526, "eV_Å²": {"r²SCAN": 951.0, "ZBL": 976.0}}}}, {"energy_eV": 1000, "area_Å²": {"r²SCAN": 0.889, "LDA": 0.885, "PBE0": 0.889, "ωB97M-V": 0.89, "Hartree–Fock": 0.893, "MP2": 0.891, "CCSD(T)": 0.891, "ZBL": 0.876, "Kr–C": 0.879, "Molière": 1.01}, "formulas'_errors_in_%_of_r²SCAN's_area": {"ZBL": -1.5, "Kr–C": -1.1, "Molière": 14.0}, "nuclear_stopping": {"O on Sn": {"energy_in_the_laboratory_eV": 1135, "eV_Å²": {"r²SCAN": 211.0, "ZBL": 208.0}}, "Sn on O": {"energy_in_the_laboratory_eV": 8420, "eV_Å²": {"r²SCAN": 1570.0, "ZBL": 1540.0}}}}, {"energy_eV": 3000, "area_Å²": {"r²SCAN": 0.405, "LDA": 0.403, "PBE0": 0.404, "ωB97M-V": 0.405, "Hartree–Fock": 0.406, "MP2": 0.405, "CCSD(T)": 0.405, "ZBL": 0.398, "Kr–C": 0.399, "Molière": 0.426}, "formulas'_errors_in_%_of_r²SCAN's_area": {"ZBL": -1.6, "Kr–C": -1.5, "Molière": 5.2}, "nuclear_stopping": {"O on Sn": {"energy_in_the_laboratory_eV": 3404, "eV_Å²": {"r²SCAN": 288.0, "ZBL": 284.0}}, "Sn on O": {"energy_in_the_laboratory_eV": 25260, "eV_Å²": {"r²SCAN": 2140.0, "ZBL": 2100.0}}}}]}, "electronic_states": {"about": "In r²SCAN. The screening is the energy as a share of the bare nuclei's repulsion. The spin is the excess of electrons with one spin over those with the other, or 2S. Where S² is well over S(S + 1), the determinant mixes several spin states, and its spin needn't be the true ground state's. Other methods' spins are given where their lowest configuration's differs. A dipole is positive if the second atom's end is. The next configuration's energy is over the lowest's, and is given only where one that was run lies within 1 eV. It has to differ in its numbers of σ, π, δ or φ electrons, or of doubly filled orbitals.", "values": [{"distance_Å": 0.2, "screening": 0.26, "electrons": "24 σ, 26 π, 8 δ", "spin": 2, "S²": 2.01, "highest_filled_level_eV": -6.1, "dipole_D": -1.66, "starts_tried": 9}, {"distance_Å": 0.25, "screening": 0.201, "electrons": "24 σ, 26 π, 8 δ", "spin": 2, "S²": 2.01, "highest_filled_level_eV": -5.82, "dipole_D": -2.4, "starts_tried": 10}, {"distance_Å": 0.3, "screening": 0.158, "electrons": "24 σ, 26 π, 8 δ", "spin": 2, "S²": 2.01, "highest_filled_level_eV": -5.63, "dipole_D": -2.66, "starts_tried": 10}, {"distance_Å": 0.35, "screening": 0.128, "electrons": "24 σ, 26 π, 8 δ", "spin": 2, "S²": 2.01, "highest_filled_level_eV": -5.17, "dipole_D": -3.11, "starts_tried": 12}, {"distance_Å": 0.4, "screening": 0.105, "electrons": "24 σ, 26 π, 8 δ", "spin": 2, "S²": 2.01, "highest_filled_level_eV": -4.06, "dipole_D": -3.4, "starts_tried": 10}, {"distance_Å": 0.45, "screening": 0.0867, "electrons": "24 σ, 26 π, 8 δ", "spin": 2, "S²": 2.02, "highest_filled_level_eV": -3.15, "dipole_D": -2.55, "next_configuration_eV": 0.87, "starts_tried": 11}, {"distance_Å": 0.5, "screening": 0.071, "electrons": "24 σ, 26 π, 8 δ", "spin": 2, "S²": 2.01, "highest_filled_level_eV": -2.43, "dipole_D": -1.82, "next_configuration_eV": 0.67, "starts_tried": 12}, {"distance_Å": 0.6, "screening": 0.0476, "electrons": "24 σ, 26 π, 8 δ", "spin": 2, "S²": 2.01, "highest_filled_level_eV": -2.38, "dipole_D": -1.01, "next_configuration_eV": 0.74, "starts_tried": 11}, {"distance_Å": 0.7, "screening": 0.0325, "electrons": "24 σ, 26 π, 8 δ", "spin": 2, "S²": 2.01, "highest_filled_level_eV": -2.89, "dipole_D": -1.45, "starts_tried": 11}, {"distance_Å": 0.8, "screening": 0.0226, "electrons": "24 σ, 26 π, 8 δ", "spin": 2, "S²": 2.01, "highest_filled_level_eV": -3.15, "dipole_D": -1.73, "starts_tried": 11}, {"distance_Å": 0.9, "screening": 0.0159, "electrons": "24 σ, 26 π, 8 δ", "spin": 2, "S²": 2.01, "highest_filled_level_eV": -3.27, "dipole_D": -1.67, "starts_tried": 11}, {"distance_Å": 1.0, "screening": 0.0111, "electrons": "25 σ, 25 π, 8 δ", "spin": 2, "S²": 2.0, "highest_filled_level_eV": -3.0, "dipole_D": -2.35, "next_configuration_eV": 0.65, "starts_tried": 12}, {"distance_Å": 1.1, "screening": 0.00725, "electrons": "26 σ, 24 π, 8 δ", "spin": 0, "S²": 0.0, "highest_filled_level_eV": -3.44, "dipole_D": -1.62, "next_configuration_eV": 0.81, "starts_tried": 9}, {"distance_Å": 1.2, "screening": 0.00423, "electrons": "26 σ, 24 π, 8 δ", "spin": 0, "S²": 0.0, "highest_filled_level_eV": -4.49, "dipole_D": -0.2, "starts_tried": 19}, {"distance_Å": 1.3, "screening": 0.00204, "electrons": "26 σ, 24 π, 8 δ", "spin": 0, "S²": 0.0, "highest_filled_level_eV": -5.31, "dipole_D": 0.82, "starts_tried": 18}, {"distance_Å": 1.4, "screening": 0.000514, "electrons": "26 σ, 24 π, 8 δ", "spin": 0, "S²": 0.0, "highest_filled_level_eV": -5.89, "dipole_D": 1.63, "starts_tried": 17}, {"distance_Å": 1.5, "screening": -0.000511, "electrons": "26 σ, 24 π, 8 δ", "spin": 0, "S²": 0.0, "highest_filled_level_eV": -6.27, "dipole_D": 2.3, "starts_tried": 14}, {"distance_Å": 1.6, "screening": -0.00117, "electrons": "26 σ, 24 π, 8 δ", "spin": 0, "S²": 0.0, "highest_filled_level_eV": -6.52, "dipole_D": 2.89, "starts_tried": 12}]}, "convergence_with_the_basis": [{"distance_Å": 0.3, "r²SCAN_eV": {"double_zeta": 3049.7, "triple_zeta": 3032.0, "quadruple_zeta": 3030.1}, "triple_over_quadruple_in_%": 0.1}, {"distance_Å": 0.7, "r²SCAN_eV": {"double_zeta": 272.7, "triple_zeta": 267.2, "quadruple_zeta": 266.5}, "triple_over_quadruple_in_%": 0.3}, {"distance_Å": 1.1, "r²SCAN_eV": {"double_zeta": 38.48, "triple_zeta": 37.97, "quadruple_zeta": 37.91}, "triple_over_quadruple_in_%": 0.2}, {"distance_Å": 1.4, "r²SCAN_eV": {"double_zeta": 2.221, "triple_zeta": 2.114, "quadruple_zeta": 2.102}, "triple_over_quadruple_in_%": 0.5}], "against_VASP": {"about": "How close VASP's PAW files can come. These are other runs than those above: r²SCAN without spin and with Fermi smearing of 0.3 eV, for the pair and its atoms, so that both codes treat spin and occupations alike. The values are free energies. VASP had its PBE-made files, a cubic box of 11 Å and the stated cutoff. Its error is against PySCF with all electrons, and includes those of its frozen cores, its overlapping spheres, its cutoff and its box, and that of PySCF's basis. The box's reached 3.5% in tests with Cs, at 3 eV. VASP's error is given as a percentage only where the all-electron repulsion is over 3 eV. A null is a run that didn't converge or finish, as VASP's may not where its spheres overlap far.", "values": [{"distance_Å": 0.8, "all_electrons_eV": 161.2, "VASP_eV": {"O and Sn at 400 eV": 111.7, "O and Sn_d at 400 eV": 155.5, "O_h_GW and Sn_sv_GW at 900 eV": 179.7}, "error_in_%": {"O and Sn at 400 eV": -30.7, "O and Sn_d at 400 eV": -3.6, "O_h_GW and Sn_sv_GW at 900 eV": 11.5}}, {"distance_Å": 0.9, "all_electrons_eV": 100.4, "VASP_eV": {"O and Sn at 400 eV": 71.62, "O and Sn_d at 400 eV": 95.33, "O_h_GW and Sn_sv_GW at 900 eV": 108.4}, "error_in_%": {"O and Sn at 400 eV": -28.7, "O and Sn_d at 400 eV": -5.1, "O_h_GW and Sn_sv_GW at 900 eV": 8.0}}, {"distance_Å": 1.0, "all_electrons_eV": 62.39, "VASP_eV": {"O and Sn at 400 eV": 43.2, "O and Sn_d at 400 eV": 55.06, "O_h_GW and Sn_sv_GW at 900 eV": 65.08}, "error_in_%": {"O and Sn at 400 eV": -30.8, "O and Sn_d at 400 eV": -11.8, "O_h_GW and Sn_sv_GW at 900 eV": 4.3}}, {"distance_Å": 1.1, "all_electrons_eV": 36.2, "VASP_eV": {"O and Sn at 400 eV": 23.78, "O and Sn_d at 400 eV": 29.39, "O_h_GW and Sn_sv_GW at 900 eV": 36.83}, "error_in_%": {"O and Sn at 400 eV": -34.3, "O and Sn_d at 400 eV": -18.8, "O_h_GW and Sn_sv_GW at 900 eV": 1.8}}, {"distance_Å": 1.2, "all_electrons_eV": 18.59, "VASP_eV": {"O and Sn at 400 eV": 11.0, "O and Sn_d at 400 eV": 13.98, "O_h_GW and Sn_sv_GW at 900 eV": 18.68}, "error_in_%": {"O and Sn at 400 eV": -40.8, "O and Sn_d at 400 eV": -24.8, "O_h_GW and Sn_sv_GW at 900 eV": 0.5}}, {"distance_Å": 1.3, "all_electrons_eV": 7.35, "VASP_eV": {"O and Sn at 400 eV": 2.908, "O and Sn_d at 400 eV": 4.888, "O_h_GW and Sn_sv_GW at 900 eV": 7.355}, "error_in_%": {"O and Sn at 400 eV": -60.4, "O and Sn_d at 400 eV": -33.5, "O_h_GW and Sn_sv_GW at 900 eV": 0.1}}, {"distance_Å": 1.4, "all_electrons_eV": 0.436, "VASP_eV": {"O and Sn at 400 eV": -2.004, "O and Sn_d at 400 eV": -0.583, "O_h_GW and Sn_sv_GW at 900 eV": 0.439}}, {"distance_Å": 1.5, "all_electrons_eV": -3.638, "VASP_eV": {"O and Sn at 400 eV": -4.845, "O and Sn_d at 400 eV": -3.925, "O_h_GW and Sn_sv_GW at 900 eV": -3.634}}, {"distance_Å": 1.6, "all_electrons_eV": -5.886, "VASP_eV": {"O and Sn at 400 eV": -6.389, "O and Sn_d at 400 eV": -5.896, "O_h_GW and Sn_sv_GW at 900 eV": -5.882}}, {"distance_Å": 1.8, "all_electrons_eV": -7.354, "VASP_eV": {"O and Sn at 400 eV": -7.367, "O and Sn_d at 400 eV": -7.293, "O_h_GW and Sn_sv_GW at 900 eV": -7.354}}, {"distance_Å": 2.0, "all_electrons_eV": -6.969, "VASP_eV": {"O and Sn at 400 eV": -6.95, "O and Sn_d at 400 eV": -6.94, "O_h_GW and Sn_sv_GW at 900 eV": -6.971}}]}, "run_times": ["a free atom's levels in PySCF, in r²SCAN and then Hartree–Fock, to choose its frozen core, 2 runs (1 atoms): 2 to 9 s each on 16 vCPUs (AMD EPYC).", "all-electron runs of a free atom in PySCF: a search of its configurations in r²SCAN, and then LDA, PBE0, ωB97M-V, Hartree–Fock, MP2 and CCSD(T), 2 runs (1 atoms): 7 to 44 s each on 16 vCPUs (AMD EPYC).", "all-electron runs of the pair at each distance in PySCF: a search of its configurations in r²SCAN, and then LDA, PBE0, ωB97M-V, Hartree–Fock, MP2 and CCSD(T) (2 atoms): 1,308 s on 32 vCPUs (AMD EPYC).", "a search of the pair's configurations, in all-electron Hartree–Fock in PySCF (2 atoms): 161 s on 16 vCPUs (AMD EPYC).", "all-electron r²SCAN single points without spin in PySCF, of the pair and its atoms (2 atoms): 89 s on 16 vCPUs (Intel Xeon)."]}